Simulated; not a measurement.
{"series": "CHCHCCHCHC* → CCHCHCCHC* + H*, on the clean faces of conductors", "what_changes": "the face", "about": "These values are gathered from the members' own records, and the series may have further members that aren't given here. A pair of members is compared in the methods that have both. The methods disagree on it if two put it in opposite orders, each by more than any stated margin, and it's otherwise too close to tell if one is within that margin. Signs are counted likewise. A percentage is null where the mean size is within the margin. Agreement between methods doesn't show that they're right.", "quantities": [{"quantity": "the reaction's energy, in eV", "methods_and_checks": ["Plane-wave PAW DFT. rev-vdW-DF2 made the structures and vibrations, from starts that learned potentials proposed, and r²SCAN+rVV10, optB88-vdW and RPBE are single points on those structures. optB88-vdW is close kin to rev-vdW-DF2, so their agreement shows little, and RPBE has no dispersion, so it binds large fragments too weakly. A star marks what is adsorbed. Each fragment is alone in its cell on a clean face, where a film that grows is crowded and rough. Energies are electronic, with no zero-point energy unless they say so. Against 9 binding energies of H, O and small molecules on Ru, Rh and Ir, derived from measurements, the mean absolute error was 0.33 eV (29% of the mean size) in rev-vdW-DF2, 0.49 (43%) in r²SCAN+rVV10, 0.33 (29%) in optB88-vdW and 0.29 (25%) in RPBE. In rev-vdW-DF2, all of them were too strong. RPBE's error is mostly that of NH₃ and two alkanes, which it binds too weakly or not at all. In rev-vdW-DF2, 7 differences between them of over 0.2 eV (0.61 on average) were 25% off, and 100% had the right sign. So rev-vdW-DF2 missed our pass mark (0.2 eV and 25%, with differences under 50% off and 85% right in sign). Trends between faces are barely tested. No measured case had a halogen, a precursor or a large ligand, or was on Mo or a compound."], "members": [{"member": "C49-TiSi₂(021)", "note": "CHCHCCHCHC* moves an atom of the slab by 1.24 Å, so it doesn't simply lie on the face as that was cut.", "rev-vdW-DF2": 0.5, "r²SCAN+rVV10": 0.45, "optB88-vdW": 0.47, "RPBE": 0.35}, {"member": "Co(0001)", "note": "CHCHCCHCHC* changes the cell's moment by -4.6 μB in rev-vdW-DF2, but by -1.8 in r²SCAN+rVV10, so their magnetic states may differ. CCHCHCCHC* changes the cell's moment by -5.5 μB in rev-vdW-DF2, but by -2.5 in r²SCAN+rVV10, so their magnetic states may differ.", "rev-vdW-DF2": -0.01, "r²SCAN+rVV10": 0.18, "optB88-vdW": 0.02, "RPBE": 0.08}, {"member": "Ni(111)", "rev-vdW-DF2": 0.02, "r²SCAN+rVV10": 0.11, "optB88-vdW": -0.01, "RPBE": -0.08}, {"member": "Ru(10-11)", "rev-vdW-DF2": -0.52, "r²SCAN+rVV10": -0.61, "optB88-vdW": -0.46, "RPBE": -0.49}], "agreement": {"margin": 0.05, "all methods but RPBE": {"on_each_member's_sign": {"agree": 2, "disagree": 0, "too_close_to_tell": 2}, "on_each_pair's_order": {"agree": 5, "disagree": 0, "too_close_to_tell": 1}}, "all methods": {"on_each_member's_sign": {"agree": 2, "disagree": 1, "too_close_to_tell": 1}, "on_each_pair's_order": {"agree": 5, "disagree": 0, "too_close_to_tell": 1}}, "r²SCAN+rVV10 against rev-vdW-DF2": {"on_each_member's_sign": {"agree": 2, "disagree": 0, "too_close_to_tell": 2}, "on_each_pair's_order": {"agree": 5, "disagree": 0, "too_close_to_tell": 1}, "mean_difference": 0.035, "mean_absolute_difference_as_percent_of_the_mean_size": 40.0, "mean_absolute_difference_in_changes_between_members_as_percent_of_their_mean_size": 31.7}, "optB88-vdW against rev-vdW-DF2": {"on_each_member's_sign": {"agree": 2, "disagree": 0, "too_close_to_tell": 2}, "on_each_pair's_order": {"agree": 5, "disagree": 0, "too_close_to_tell": 1}, "mean_difference": 0.0075, "mean_absolute_difference_as_percent_of_the_mean_size": 14.3, "mean_absolute_difference_in_changes_between_members_as_percent_of_their_mean_size": 10.7}, "RPBE against rev-vdW-DF2": {"on_each_member's_sign": {"agree": 2, "disagree": 0, "too_close_to_tell": 2}, "on_each_pair's_order": {"agree": 5, "disagree": 0, "too_close_to_tell": 1}, "mean_difference": -0.0325, "mean_absolute_difference_as_percent_of_the_mean_size": 35.2, "mean_absolute_difference_in_changes_between_members_as_percent_of_their_mean_size": 27.5}}}, {"quantity": "the barrier, as the rise from the reactants to the highest of them, the top and the products, in eV", "methods_and_checks": ["Plane-wave PAW DFT. rev-vdW-DF2 made the structures and vibrations, from starts that learned potentials proposed, and r²SCAN+rVV10, optB88-vdW and RPBE are single points on those structures. optB88-vdW is close kin to rev-vdW-DF2, so their agreement shows little, and RPBE has no dispersion, so it binds large fragments too weakly. A star marks what is adsorbed. Each fragment is alone in its cell on a clean face, where a film that grows is crowded and rough. Energies are electronic, with no zero-point energy unless they say so. Against 15 barriers of small molecules on Ru, Rh, Ir and NiAl, derived from measurements (three are those of functionals that match molecular beams, one of them RPBE), the mean absolute error was 0.41 eV (46% of the mean size) in rev-vdW-DF2, 0.50 (55%) in r²SCAN+rVV10, 0.35 (39%) in optB88-vdW and 0.16 (18%) in RPBE. On average rev-vdW-DF2 put the 7 from the gas 0.56 eV (77%) too low, the 5 splittings on the surface 0.29 eV (31%) too low and the 3 recombinations 0.28 eV (22%) too high. In rev-vdW-DF2, 29 differences between them of over 0.2 eV (0.87 on average) were 58% off, and 86% had the right sign. So rev-vdW-DF2 missed our pass mark (0.2 eV and 25%, with differences under 50% off and 85% right in sign). RPBE met it. Trends between faces are barely tested. No measured case had a halogen, a precursor or a large ligand, or was on Mo or a silicide."], "members": [{"member": "C49-TiSi₂(021)", "note": "CHCHCCHCHC* moves an atom of the slab by 1.24 Å, so it doesn't simply lie on the face as that was cut.", "rev-vdW-DF2": 0.89, "r²SCAN+rVV10": 0.9, "optB88-vdW": 0.9, "RPBE": 0.75}, {"member": "Co(0001)", "note": "CHCHCCHCHC* changes the cell's moment by -4.6 μB in rev-vdW-DF2, but by -1.8 in r²SCAN+rVV10, so their magnetic states may differ. CCHCHCCHC* changes the cell's moment by -5.5 μB in rev-vdW-DF2, but by -2.5 in r²SCAN+rVV10, so their magnetic states may differ. The top changes the cell's moment by -5.8 μB in rev-vdW-DF2, but by -2.6 in r²SCAN+rVV10, so their magnetic states may differ.", "rev-vdW-DF2": 0.48, "r²SCAN+rVV10": 0.76, "optB88-vdW": 0.53, "RPBE": 0.6}, {"member": "Ni(111)", "rev-vdW-DF2": 0.64, "r²SCAN+rVV10": 0.7, "optB88-vdW": 0.63, "RPBE": 0.54}, {"member": "Ru(10-11)", "rev-vdW-DF2": 0.45, "r²SCAN+rVV10": 0.44, "optB88-vdW": 0.5, "RPBE": 0.48}], "agreement": {"margin": 0.05, "all methods but RPBE": {"on_each_member's_sign": {"agree": 4, "disagree": 0}, "on_each_pair's_order": {"agree": 4, "disagree": 1, "too_close_to_tell": 1}}, "all methods": {"on_each_member's_sign": {"agree": 4, "disagree": 0}, "on_each_pair's_order": {"agree": 4, "disagree": 1, "too_close_to_tell": 1}}, "r²SCAN+rVV10 against rev-vdW-DF2": {"on_each_member's_sign": {"agree": 4, "disagree": 0}, "on_each_pair's_order": {"agree": 4, "disagree": 1, "too_close_to_tell": 1}, "mean_difference": 0.085, "mean_absolute_difference_as_percent_of_the_mean_size": 14.6, "mean_absolute_difference_in_changes_between_members_as_percent_of_their_mean_size": 62.2}, "optB88-vdW against rev-vdW-DF2": {"on_each_member's_sign": {"agree": 4, "disagree": 0}, "on_each_pair's_order": {"agree": 5, "disagree": 0, "too_close_to_tell": 1}, "mean_difference": 0.025, "mean_absolute_difference_as_percent_of_the_mean_size": 4.9, "mean_absolute_difference_in_changes_between_members_as_percent_of_their_mean_size": 14.9}, "RPBE against rev-vdW-DF2": {"on_each_member's_sign": {"agree": 4, "disagree": 0}, "on_each_pair's_order": {"agree": 4, "disagree": 1, "too_close_to_tell": 1}, "mean_difference": -0.0225, "mean_absolute_difference_as_percent_of_the_mean_size": 15.9, "mean_absolute_difference_in_changes_between_members_as_percent_of_their_mean_size": 61.5}}}]}